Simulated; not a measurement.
{"formula": "Ca3RuN3", "space_group": "P6_3/m", "property": "Bader charges", "method": {"name": "r²SCAN, with Bader's analysis of the density", "program": "our DFT code", "known_error": "In our tests on over 100 crystals, our DFT code's and VASP's mean charges of an element differed by 0.01 e in the median, and by about 0.3 e at most, in perchlorates, where our DFT code's match a calculation with all the electrons."}, "notes": ["Sites are numbered by element in the order of the structure's list, and are given only where an element's atoms differ by 0.05 e or more.", "A range is over the atoms of one site, which the magnetic order or its distortion makes unlike.", "A Bader charge is not an oxidation state: in a salt it's usually smaller, and in an alloy it also counts how the atoms share the space.", "Our own script averages the atoms' charges, and gives any maximum of the density on a bond between two like atoms of a non-metal or metalloid to those atoms.", "Electrons between the atoms, as in an electride, count as an atom's unless the density has a maximum there.", "The remaining notes are on the crystal's structure and ground state.", "r²SCAN can give a metal moments that are too large, or that the real one lacks, and can choose the wrong order."], "caution": "The crystal's structure or ground state is in some doubt; see the notes after the results.", "values": {"mean_charges_e": {"Ca": 1.43, "Ru": 0.48, "N": -1.59}, "charges_of_unlike_sites_e": {"N": {"from": -1.64, "to": -1.56}}, "mean_basin_volumes_Å3": {"Ca": 13.4, "Ru": 20.4, "N": 18.2}}, "structure": {"cell": {"a": 7.323, "c": 4.96}, "sites": [["Ca", "6h", 0.36, 0.097, 0.25], ["Ru", "2c", "1/3", "2/3", 0.25], ["N", "6h", 0.104, 0.7126, 0.25]], "relaxed_in": "r²SCAN", "starting_structure": "a calculated one, made by putting other elements into a structure from the Materials Project or the Crystallography Open Database and relaxing it with the learned potential PET-OMat"}, "ground_state": {"method": "r²SCAN", "program": "our DFT code", "energy_above_hull_meV_per_atom": 63, "magnetic_order": "antiferromagnetic"}, "notes_on_the_results": {"notes": ["The remaining notes are on the crystal's structure and ground state.", "The crystal lies 63 meV per atom above another structure of this formula, one from Alexandria in space group Cmcm.", "In its magnetic order, a distortion strains the crystal by up to 0.4% and shifts atoms by up to 0.07 Å, which is averaged out in the structure that is given.", "The ground state leaves out spin–orbit coupling, which is strong on Ru, and can change or remove the moments, and with them the order and any gap."]}, "run_times": {"this_property": ["Our DFT code, r²SCAN single point with Bader charges (28 atoms, 192 k-points, spin-polarised): 2.7 min on 16 vCPUs (AMD EPYC)."]}}